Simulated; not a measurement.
{"formula": "BaNb4O5F", "space_group": "P4/mmm", "property": "plasma frequency and Fermi velocity", "method": {"name": "r²SCAN", "program": "The DFT code and BoltzTraP2 26.3.1", "known_error": "In our tests on 28 metals, its plasma frequencies missed the measured ones by 13% in the median and were mostly too high, most of all in the magnets Fe and FeSn, at 1.7 and 2.6 times the measured."}, "notes": ["BoltzTraP2 interpolated the bands from 354 irreducible k-points. The sums over the Fermi surface are at 300 K, without spin–orbit coupling. The plasma frequency is Drude's, unscreened. All electrons are taken to have one mean free path λ, which isn't calculated. Correlations that make electrons heavier are left out."], "values": {"plasma_frequency_eV": 3.02, "rms_fermi_velocity_1e5_m_per_s": 5.11, "resistivity_times_mean_free_path_1e-16_ohm_m2": 28.0, "lowest_plasma_frequency_eV": 0.41, "highest_plasma_frequency_eV": 3.69, "resistivity_times_mean_free_path_along_best_axis_1e-16_ohm_m2": 18.8, "resistivity_times_mean_free_path_along_worst_axis_1e-16_ohm_m2": null}, "structure": {"cell": {"a": 4.224, "c": 8.216}, "sites": [["Ba", "1a", 0, 0, 0], ["Nb", "2e", 0, 0.5, 0.5], ["Nb", "2h", 0.5, 0.5, 0.2695], ["O", "1b", 0, 0, 0.5], ["O", "4i", 0, 0.5, 0.2414], ["F", "1c", 0.5, 0.5, 0]], "relaxed_in": "r²SCAN", "starting_structure": "a calculated one, made by putting other elements into a structure from the Materials Project or the Crystallography Open Database and relaxing it with the learned potential PET-OMat"}, "ground_state": {"method": "r²SCAN", "program": "dft", "energy_above_hull_meV_per_atom": 45, "magnetic_order": "none"}, "notes_on_the_results": {"notes": ["The plasma frequency is 3.69 eV in the ab plane and 0.41 along c, with a root mean square of 3.02. On their own k-mesh, these sums have 0.18 states per eV and atom at the Fermi level.", "The resistivity times λ is 18.8 × 10⁻¹⁶ Ω m² in the ab plane and 1400 along c, with a harmonic mean of 28.0. A product of over 999 isn't given as a value, since it is only rough, and the k-mesh's noise can make it far too low."]}, "run_times": {"this_property": ["r²SCAN single point with band energies, 5 runs (11 atoms, 294 k-points): from 10 s (bands at 60 k-points) to 36 s (bands at 354 k-points) on 4 vCPUs, summing to 96 s.", "BoltzTraP2, band interpolation and Boltzmann transport, 3 runs (11 atoms, 4 bands): from 3 s (60 irreducible k-points) to 4 s (354 irreducible k-points) on 4 vCPUs (AMD EPYC), summing to 11 s.", "Together these used 7.1 vCPU-minutes."]}}